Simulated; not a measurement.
{"formula": "SnCl2", "space_group": "Pnma", "property": "the cohesive energy", "method": {"name": "diffusion Monte Carlo on cohesion, starting from the crystal as relaxed in r²SCAN+rVV10", "program": "QMCPACK 4.4.0; Quantum ESPRESSO 7.5", "as_run": ["QMCPACK calculated the energy by diffusion Monte Carlo, with the nodes of LDA's orbitals, for the structure that r²SCAN+rVV10 relaxed, and moved no atom."], "by_quantity": ["cohesive energy: diffusion Monte Carlo"], "in_general": "Fixed-node diffusion Monte Carlo on LDA's orbitals with ccECP pseudopotentials, extrapolated from two supercells and two time steps, without vibrations or spin–orbit coupling. In our tests this set-up missed twelve simple crystals' measurements without zero-point energy (Goldzak et al., 2022) by 0.05 eV per atom on average and 0.12 at most. r²SCAN's average was 0.06. This set-up missed some compounds of Ti or later groups' metals by up to 0.8. Quantum ESPRESSO gives the crystal's orbitals and size corrections, and QMCPACK its energy. The free atoms are QMCPACK's on PySCF's orbitals, or PySCF's alone for H, Li, Be, Na and Mg. Our own scripts extrapolate the energies.", "caveats": ["In our tests, compounds of Ga, Ge, In, Sn, Pb and Bi, whose pseudopotentials have the outer d shell in the core, were bound from 0.5 eV too strongly to 1.2 too weakly for each such atom, so the cohesive energy of SnCl₂ may be off by up to 0.40 eV per atom, beyond its error.", "Spin–orbit coupling, which is left out, lowers the free atoms by about 0.13 eV per atom, by measured or calculated levels, so the cohesive energy of SnCl₂ is too high by up to about that much, here and in a functional alike.", "The error is that of the walks' statistics and of the extrapolation from two supercells to an endless crystal, with an allowance for the fixed nodes and the pseudopotentials. That allowance, 0.06 eV per atom, mostly cancels between two forms of one formula. But a run scatters by about 0.02, or about its statistical error where that is larger, and such scatter doesn't cancel."]}, "notes": ["QMCPACK calculated the energy by diffusion Monte Carlo, with the nodes of LDA's orbitals, for the structure that r²SCAN+rVV10 relaxed, and moved no atom.", "The error is that of the walks' statistics and of the extrapolation from two supercells to an endless crystal, with an allowance for the fixed nodes and the pseudopotentials. That allowance, 0.06 eV per atom, mostly cancels between two forms of one formula. But a run scatters by about 0.02, or about its statistical error where that is larger, and such scatter doesn't cancel. The statistical error is a chosen aim, which longer walks would lower."], "structure": {"cell": {"a": 7.828, "b": 4.315, "c": 9.305}, "sites": [["Sn", "4c", 0.2306, 0.25, 0.0708], ["Cl", "4c", 0.0226, 0.25, 0.848], ["Cl", "4c", 0.143, 0.25, 0.4222]], "relaxed_in": "r²SCAN+rVV10", "starting_structure": "a measured one from the Crystallography Open Database"}, "values": {"cohesive_energy_by_diffusion_Monte_Carlo_in_eV_per_atom": 3.11, "correction_by_diffusion_Monte_Carlo_to_the_cohesive_energy_in_eV_per_atom": null}, "notes_on_the_results": {"notes": ["Cohesive energy by diffusion Monte Carlo: 3.11 ± 0.08 eV per atom, from free atoms with the same pseudopotentials, without zero-point motion.", "r²SCAN+rVV10 itself gives 3.25 eV per atom. The difference, −0.14, doesn't count as a correction, since this set-up may have a larger error for such a compound.", "The walks were in supercells of 12 and 48 atoms at a time step of 0.025 Ha⁻¹, and in the smaller at 0.05 too. Their cohesive energies were first corrected in LDA, by −0.341 and +0.000 eV per atom for their k-points, and by −0.455 and −0.114 for their size, after Kwee, Zhang and Krakauer (2008). The extrapolation to an endless crystal then changes the larger's by +0.033, and that to no time step by −0.015. The walks' statistics alone give an error of 0.037. In our tests, compounds of Ga, Ge, In, Sn, Pb and Bi, whose pseudopotentials have the outer d shell in the core, were bound from 0.5 eV too strongly to 1.2 too weakly for each such atom, so the cohesive energy of SnCl₂ may be off by up to 0.40 eV per atom, beyond its error. Spin–orbit coupling, which is left out, lowers the free atoms by about 0.13 eV per atom, by measured or calculated levels, so the cohesive energy of SnCl₂ is too high by up to about that much, here and in a functional alike."], "on_the_method": {"uncertainty_of_the_calculation": {"cohesive energy": "0.08 eV per atom"}}}, "run_times": {"this_calculation": ["Quantum ESPRESSO, LDA ground states without and with the KZK finite-size correction (12 atoms, 48 k-points, 150 Ry cutoff): 7.6 min on 16 vCPUs (AMD EPYC)."]}}